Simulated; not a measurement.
{"formula": "Ta4FeSi3", "space_group": "I4/mcm", "property": "orbital make-up of the electronic states", "method": {"name": "r²SCAN, with Löwdin's projections of the states", "program": "our DFT code", "known_error": "In our tests on 61 crystals, our DFT code and VASP agreed within 0.05 eV on a centre and 1 point on a share nine times in ten, but another choice of orbitals often changes a share by 10 to 60% of itself, and typically moves a centre by 0.1 eV, or by 0.3 for an early metal's d and 0.7 for a metal's p."}, "notes": ["Our DFT code projects the states on free atoms' orbitals, made orthogonal by Löwdin's method, and our own script averages over energy, so counts and shares are approximate.", "A shell's centre is the mean energy of the middle 80% of its filled states, over all its element's atoms, and its marks are the means around their 10% and 90% points. Its count includes its share of the bonds, so a formally empty shell has one too.", "Energies are from the Fermi level, and states are counted down to −12 eV, or −17 for Ta 5d and Si 3p. A shell may have gaps between its marks, so its centre is a mean and needn't be a level. Weight in a distant band can pull a mark far out, and the centre too.", "Densities of states are of both spins, and are converged to about 5%, except beside narrow peaks and in dips. Those at the Fermi level are averaged over about 0.1 eV, so beside a steep edge they take in its tail.", "The rest of the states lies in shells that aren't named, such as most elements' outer s, or in no orbital, as between the atoms. Most metals' empty p shells aren't projected on, so their neighbours' counts and shares take in part of that weight.", "These states are calculated without spin–orbit coupling, which would split Ta 5d.", "The remaining notes are on the crystal's structure and ground state.", "r²SCAN puts the magnetic metals Cr, Fe and Co too low in energy beside many of their compounds, so one that has been made can seem unstable, most of all where that element is among its competing phases.", "r²SCAN can give a metal moments that are too large, or that the real one lacks, and can choose the wrong order."], "values": {"filled_shells": {"Ta 5d": {"electrons_per_atom": 4.2, "centre_eV": -2.79, "lower_mark_eV": -6.7, "upper_mark_eV": -0.6}, "Fe 3d": {"electrons_per_atom": 6.8, "centre_eV": -2.88, "lower_mark_eV": -4.7, "upper_mark_eV": -0.8}, "Si 3p": {"electrons_per_atom": 3.0, "centre_eV": -4.23, "lower_mark_eV": -7.3, "upper_mark_eV": -1.9}}, "states_at_the_fermi_level_per_eV_per_atom": 0.35, "mean_states_per_eV_per_atom_in_ranges_from_the_fermi_level": {"−1.5 to 0 eV": 0.57, "−0.3 to 0 eV": 0.42, "0 to 0.3 eV": 0.44, "0 to 1.5 eV": 0.51}, "shares_at_the_fermi_level_percent": {"Ta 5d": 64, "Fe 3d": 19, "Si 3p": 9, "the rest": 8}, "states_at_the_fermi_level_per_eV_per_atom_of_its_element": {"Ta 5d": 0.45, "Fe 3d": 0.54, "Si 3p": 0.085}}, "structure": {"cell": {"a": 9.891, "c": 4.882}, "sites": [["Ta", "16k", 0.0821, 0.2169, 0], ["Fe", "4b", 0, 0.5, 0.25], ["Si", "4a", 0, 0, 0.25], ["Si", "8h", 0.1535, 0.6535, 0]], "relaxed_in": "r²SCAN", "starting_structure": "a calculated one from the Alexandria database"}, "ground_state": {"method": "r²SCAN", "program": "our DFT code", "energy_above_hull_meV_per_atom": 55, "magnetic_order": "ferromagnetic"}, "notes_on_the_results": {"notes": ["Within 1.5 eV of the Fermi level the density of states, per eV and atom and averaged over about 0.1 eV, is highest (0.75) at the lower end of that range. Within 1.5 eV of the Fermi level it is lowest (0.34) at +0.05 eV."]}, "run_times": {"this_property": ["Our DFT code, r²SCAN single point with density of states (16 atoms, 8×8×8 k-mesh, 15×15×15 k-mesh for the density of states, spin-polarised): 3.9 min on 16 vCPUs (Intel Xeon)."]}}